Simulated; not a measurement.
{"formula": "Sr10MgRu4O20", "space_group": "I4/m", "property": "relaxed structure and formation energy", "method": {"name": "r²SCAN", "program": "dft", "known_error": "On oxides and halides in our tests, it missed measured formation enthalpies by 0.07 eV per atom and volumes by 1% on average. Its competing phases and elements may have used one too. Put on one zero, their energies agreed within 0.13 meV per atom in nine of ten, but about one magnetic run in fifty ended in another state."}, "notes": ["A learned potential took the relaxation's first steps, and DFT finished it. No distortion of lower symmetry was looked for, except any that an order of spins or orbitals brings, so the crystal may be unstable against one.", "The hull is built from a list of measured and predicted phases of these elements, in the same method. Most of those were relaxed by a learned potential and then loosely by DFT, which in a few left the potential's cell as it was.", "In our tests the cohesive energies of 22 transition metals missed by 0.4 eV per atom on average, and a compound carries its elements' errors in proportion.", "A label such as Sr1 counts that element's sites, in the structure's order.", "The formation energy is relative to fcc Sr (ferromagnetic in r²SCAN, unlike the real metal; the moments lower that metal by about 8 meV per Sr atom), hcp Mg, hcp Ru and O₂ molecules.", "Our list of phases has no other structure of this formula, so none was compared.", "The calculation leaves out spin–orbit coupling, which is strong on Ru, and can change or remove the moments, and with them the order and any gap.", "r²SCAN can choose the wrong magnetic order, or give one to a crystal that really has none."], "caution": "Some of these results are doubtful; see the notes after them.", "values": {"formation_energy_eV_per_atom": -2.473, "energy_above_hull_meV_per_atom": 0, "cohesive_energy_eV_per_atom": 5.38, "band_gap_eV": 0.39, "density_g_per_cm3": 5.63, "volume_Å3_per_atom": 13.7, "magnetic_order": "antiferromagnetic", "kind_of_order_is_decided_in_this_method": true, "net_moment_μB_per_formula_unit": 0.0, "dimensions_of_bonding": 3, "is_polar": false, "nearest_neighbours_Å": {"Ru–O": 1.87, "Mg–O": 2.0, "Sr–O": 2.39}, "neighbours": {"Sr1": "9 O (1 at 2.39, 4 at 2.70 and 4 at 2.74 Å)", "Sr2": "9 O at 2.46 to 2.83 Å", "Mg": "6 O (4 at 2.00 and 2 at 2.12 Å) [MgO₆ octahedron]", "Ru": "6 O at 1.87 to 2.04 Å [RuO₆ octahedron]", "O1 and O4": "2 Ru at 1.94 to 1.95 Å (180° apart) and 4 Sr at 2.70 to 2.73 Å", "O2": "1 Mg at 2.12 Å and 5 Sr (1 at 2.39 and 4 at 2.69 Å)", "O3": "1 Ru at 1.87 Å, 1 Mg at 2.00 Å and 4 Sr (2 at 2.64 and 2 at 2.68 Å)", "O5": "1 Ru at 2.04 Å and 5 Sr at 2.46 to 2.83 Å"}, "shortest_distances_of_other_pairs_Å": {"Sr–Mg": 3.26, "Sr–Ru": 3.31, "Sr–Sr": 3.73, "Ru–Ru": 3.87, "Mg–Ru": 3.87}, "lowest_mixture_of_other_formulas": [{"formula": "Sr6MgRu2O12", "space_group": "C2/m", "share_of_atoms": 0.6, "formation_energy_eV_per_atom": -2.546, "structure_is_by_analogy": true}, {"formula": "Sr2RuO4", "space_group": "Cmce", "share_of_atoms": 0.4, "formation_energy_eV_per_atom": -2.356, "structure_is_by_analogy": true}], "energy_above_that_mixture_meV_per_atom": -2}, "structure": {"cell": {"a": 8.677, "c": 12.734}, "sites": [["Sr", "4e", 0, 0, 0.3535], ["Sr", "16i", 0.0971, 0.2926, 0.1468], ["Mg", "2a", 0, 0, 0], ["Ru", "8h", 0.199, 0.6006, 0], ["O", "4c", 0, 0.5, 0], ["O", "4e", 0, 0, 0.1662], ["O", "8h", 0.1009, 0.7923, 0], ["O", "8h", 0.2988, 0.3991, 0], ["O", "16i", 0.1016, 0.2988, 0.3399]], "relaxed_in": "r²SCAN", "before_relaxation": {"source": "a guess, made by putting other elements into another crystal's structure, and relaxing or resizing it with learned potentials", "space_group": "I4/m", "cell": {"a": 8.608, "c": 12.793}, "sites": [["Sr", "4e", 0, 0, 0.3524], ["Sr", "16i", 0.0962, 0.2903, 0.1467], ["Mg", "2a", 0, 0, 0], ["Ru", "8h", 0.1999, 0.5954, 0], ["O", "4c", 0, 0.5, 0], ["O", "4e", 0, 0, 0.1672], ["O", "8h", 0.1013, 0.7925, 0], ["O", "8h", 0.3035, 0.394, 0], ["O", "16i", 0.0985, 0.3006, 0.3396]]}}, "notes_on_the_results": {"notes": ["Through its 9 O, Sr1 shares faces with 5 Sr and 4 Ru, edges with 4 Sr, and corners with 8 Sr and 1 Mg. Through its 9 O, Sr2 shares faces with 5 Sr, 1 Mg and 3 Ru, edges with 4 Sr, and corners with 8 Sr and 1 Ru. Through its 6 O, Mg shares faces with 8 Sr, and corners with 2 Sr and 4 Ru. Through its 6 O, Ru shares faces with 8 Sr, and corners with 2 Sr, 1 Mg and 3 Ru (Ru–O–Ru 180°).", "The relaxed crystal is itself among the listed phases, one built by analogy with a form of Sr₁₀CuRu₄O₂₀.", "Against the structure on which the magnetic orders were first compared, the lowest one's relaxation strains the crystal by up to 1.1%.", "Whether the band gap is direct is left open, since the calculated cell is nearly 5 copies of a smaller one, whose bands it folds together.", "Without a U, the gap in r²SCAN of a compound with moments on an open d shell can be several times too narrow."]}, "run_times": {"relaxation_and_ground_state": ["The learned potential PET-MAD, first guess at the structure, which DFT may not use (35 atoms): 12 s on 4 vCPUs (Intel Xeon).", "r²SCAN single point, 16 runs: from 10 s (35 atoms, 4×4×4 k-mesh, light settings) to 82 s (70 atoms, 32 k-points, spin-polarised, light settings) on 16 vCPUs (AMD EPYC), summing to 11 min.", "r²SCAN relaxation, 4 runs (spin-polarised): from 38 s (35 atoms, 72 k-points, 7 steps) to 3.3 min (35 atoms, 75 k-points, 6 steps) on 16 vCPUs (AMD EPYC), summing to 7.1 min.", "r²SCAN single point with band energies, 2 runs (35 atoms, 75 k-points, spin-polarised): 75 s (bands at 72 k-points) and 78 s (bands at 77 k-points) on 16 vCPUs (AMD EPYC).", "Together these used 5.6 vCPU-hours."]}}